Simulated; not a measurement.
{"formula": "Tl2HgSiSe4", "space_group": "I-42m", "property": "Seebeck coefficient against doping and temperature", "of": {"carriers": "holes"}, "method": {"name": "Boltzmann equation at a constant relaxation time, on r²SCAN's bands with spin–orbit coupling and without rVV10", "program": "The DFT code and BoltzTraP2 26.3.1", "known_error": "In our tests on 18 doped crystals with gaps under 1 eV in r²SCAN, it missed 76 measured coefficients by 24 μV/K in the median, and nine in ten by under 100."}, "notes": ["BoltzTraP2 interpolated the bands from 109 k-points that symmetry leaves distinct, and misses further points near the edges by about 2 meV.", "Each mass is that of one parabolic band with as many holes and the same conductivity or Seebeck coefficient. Those are of the holes alone, and count the undoped crystal's own among them.", "The values without an axis are for grains of all orientations side by side.", "While one sign of carrier conducts, the coefficient depends on how the relaxation time changes with energy, and not on its length. The second set of values has scattering in proportion to the density of states, which in doped crystals missed measurements by more, nearly always falling short, and sometimes had the wrong sign.", "The highest power factor is sought among the dopings of 10¹⁷ to 10²¹ per cm³ that give the coefficient the carriers' own sign, and leave the Fermi level within 0.5 eV of the gap.", "Doping only moves the Fermi level in the static crystal's bands, which is crude at 10²¹ per cm³. Phonon drag and polarons are left out, and whether the crystal can be so doped or so heated isn't calculated.", "The remaining notes are on the crystal's structure and ground state.", "Without spin–orbit coupling, a narrow gap in r²SCAN+rVV10 of a compound of Sb, Te, Hg or Tl can be too wide as well as too narrow.", "With spin–orbit coupling a gap in r²SCAN+rVV10 is usually too narrow, so it needn't be nearer the real one than the gap without."], "caution": "Some of these results are doubtful; see the notes after them.", "structure": {"cell": {"a": 7.969, "c": 6.744}, "sites": [["Tl", "4c", 0, 0.5, 0], ["Hg", "2a", 0, 0, 0], ["Si", "2b", 0, 0, 0.5], ["Se", "8i", 0.1627, 0.1627, 0.294]], "relaxed_in": "r²SCAN+rVV10", "starting_structure": "a calculated one from the Materials Project"}, "values": {"net_doping_per_cm3": [1e+18, 1e+19, 1e+20, 1e+21], "seebeck_coefficient_microvolt_per_K": {"300 K": [503, 306, 122, 33], "600 K": [582, 385, 194, 71], "900 K": [421, 441, 252, 108]}, "seebeck_coefficient_with_scattering_by_density_of_states_microvolt_per_K": {"300 K": [470, 274, 93, -20], "600 K": [538, 341, 148, -11], "900 K": [218, 378, 188, 15]}, "seebeck_coefficient_by_axis_microvolt_per_K": {"a": {"300 K": [500, 303, 119, 18], "600 K": [574, 377, 184, 43], "900 K": [499, 425, 233, 77]}, "c": {"300 K": [551, 353, 161, 82], "600 K": [654, 457, 266, 146], "900 K": [134, 528, 345, 179]}}, "conductivity_over_relaxation_time_1e18_per_ohm_m_s": {"300 K": [0.037, 0.37, 3.5, 20], "600 K": [0.032, 0.32, 3.1, 19], "900 K": [0.035, 0.27, 2.5, 17]}, "conductivity_over_relaxation_time_by_axis_1e18_per_ohm_m_s": {"a": {"300 K": [0.052, 0.52, 4.8, 23], "600 K": [0.044, 0.43, 4.0, 21], "900 K": [0.041, 0.34, 3.2, 18]}, "c": {"300 K": [0.0072, 0.074, 0.91, 15], "600 K": [0.01, 0.1, 1.1, 16], "900 K": [0.022, 0.12, 1.3, 16]}}, "undoped_seebeck_coefficient_microvolt_per_K": {"600 K": -191, "900 K": -204}, "undoped_seebeck_coefficient_with_scattering_by_density_of_states_microvolt_per_K": {"600 K": -482, "900 K": -372}, "undoped_seebeck_coefficient_by_axis_microvolt_per_K": {"a": {"600 K": 134, "900 K": 13}, "c": {"600 K": -736, "900 K": -505}}, "undoped_conductivity_over_relaxation_time_1e18_per_ohm_m_s": {"600 K": 0.00076, "900 K": 0.026}, "undoped_conductivity_over_relaxation_time_by_axis_1e18_per_ohm_m_s": {"a": {"600 K": 0.00071, "900 K": 0.023}, "c": {"600 K": 0.00085, "900 K": 0.033}}, "undoped_carriers_of_each_sign_per_cm3": {"600 K": 9000000000000000.0, "900 K": 3.3e+17}, "fermi_level_below_the_valence_band_top_eV": {"300 K": [-0.09, -0.03, 0.05, 0.28], "600 K": [-0.24, -0.12, 0.02, 0.26], "900 K": [-0.4, -0.23, -0.04, 0.22]}, "conductivity_mass_in_electron_masses": {"300 K": [0.76, 0.76, 0.81, 1.4], "600 K": [0.87, 0.87, 0.92, 1.5], "900 K": [1.1, 1.1, 1.1, 1.6]}, "seebeck_mass_in_electron_masses": {"300 K": [1.1, 1.1, 1.0, 1.1], "600 K": [1.0, 1.0, 0.98, 1.2], "900 K": [1.1, 1.1, 1.1, 1.3]}, "highest_power_factor_over_relaxation_time_1e10_W_per_m_K2_s": {"300 K": 5.5, "600 K": 12, "900 K": 20}, "doping_at_that_power_factor_per_cm3": {"300 K": 6e+19, "600 K": 2e+20, "900 K": 5e+20}, "seebeck_coefficient_at_that_power_factor_microvolt_per_K": {"300 K": 156, "600 K": 159, "900 K": 138}, "gap_of_these_bands_eV": 0.91}, "ground_state": {"method": "r²SCAN+rVV10", "program": "dft", "energy_above_hull_meV_per_atom": 0, "magnetic_order": "none"}, "notes_on_the_results": {"notes": ["The undoped crystal's own electrons and holes change the coefficient by 10 μV/K or more up to 10¹⁸ per cm³ at 900 K, and the second set's often at heavier doping and lower temperature too. Those values hang on the gap, and on giving electrons and holes the same relaxation time. r²SCAN usually makes a gap too narrow. HSE06 gives these bands a gap of 1.10 eV.", "The bands have a gap of 0.91 eV, against a gap of 1.14 eV without spin–orbit coupling.", "Within 0.3 eV of their top, the valence bands have maxima at the zone-boundary point k = (1, 0, 0) (one valley). Here k is in the reciprocal axes of the conventional cell. Valleys with a barrier of under 15 meV between them count as one.", "The undoped values hang on the gap, and the coefficient above all on the assumption that electrons and holes have the same relaxation time. At 600 K they hold only for a perfect crystal, since a real one's defects can outnumber so few carriers. At 300 K the gap is too wide for the sums to give them."]}, "run_times": {"this_property": ["r²SCAN single point, 2 runs (8 atoms): 7 s (45 k-points) and 18 s (192 k-points) on 4 vCPUs (AMD EPYC).", "r²SCAN single point with band energies, 2 runs (8 atoms, 45 k-points): 10 s (bands at 10 k-points) and 16 s (bands at 36 k-points) on 4 vCPUs (AMD EPYC).", "r²SCAN+SOC single point with band energies, 3 runs (8 atoms, 45 k-points): from 15 s (bands at 27 k-points) to 20 s (bands at 58 k-points) on 16 vCPUs (AMD EPYC), summing to 53 s.", "BoltzTraP2, band interpolation and Boltzmann transport (8 atoms, 12 bands, 109 irreducible k-points): 6 s on 4 vCPUs (AMD EPYC).", "BoltzTraP2, band interpolation and search for valleys (8 atoms, 12 bands, 109 irreducible k-points): 2 s on 4 vCPUs (AMD EPYC).", "Together these used 18 vCPU-minutes."]}}